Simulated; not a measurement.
{"series": "Al(CH3CH(CH3)O)(N(CH3)2)2* → Al(CH3CH(CH3)O)(N(CH3)2)* + N(CH3)2*, on the clean faces of conductors", "what_changes": "the face", "about": "These values are gathered from the members' own records, and the series may have further members that aren't given here. A pair of members is compared in the methods that have both. The methods disagree on it if two put it in opposite orders, each by more than any stated margin, and it's otherwise too close to tell if one is within that margin. Signs are counted likewise. A percentage is null where the mean size is within the margin. Agreement between methods doesn't show that they're right.", "quantities": [{"quantity": "the reaction's energy, in eV", "methods_and_checks": ["Plane-wave PAW DFT. rev-vdW-DF2 made the structures and vibrations, from starts that learned potentials proposed, and r²SCAN+rVV10, optB88-vdW and RPBE are single points on those structures. optB88-vdW is close kin to rev-vdW-DF2, so their agreement shows little, and RPBE has no dispersion, so it binds large fragments too weakly. A star marks what is adsorbed. Each fragment is alone in its cell on a clean face, where a film that grows is crowded and rough. Energies are electronic, with no zero-point energy unless they say so. Against 9 binding energies of H, O and small molecules on Ru, Rh and Ir, derived from measurements, the mean absolute error was 0.33 eV (29% of the mean size) in rev-vdW-DF2, 0.49 (43%) in r²SCAN+rVV10, 0.33 (29%) in optB88-vdW and 0.29 (25%) in RPBE. In rev-vdW-DF2, all of them were too strong. RPBE's error is mostly that of NH₃ and two alkanes, which it binds too weakly or not at all. In rev-vdW-DF2, 7 differences between them of over 0.2 eV (0.61 on average) were 25% off, and 100% had the right sign. So rev-vdW-DF2 missed our pass mark (0.2 eV and 25%, with differences under 50% off and 85% right in sign). Trends between faces are barely tested. No measured case had a halogen, a precursor or a large ligand, or was on Mo or a compound. In all 26 whole reactions that were checked against tabulated enthalpies (of metal halides, carbonyls and RuO₄), all four methods put the way from the gaseous precursor to the film too far uphill, by a mean 1.6 to 1.9 eV a molecule (47% to 57% of the mean size). Their spread doesn't show this error, and how it's shared among the steps is unknown."], "members": [{"member": "Al₃Ti(110)", "rev-vdW-DF2": -0.04, "r²SCAN+rVV10": -0.01, "optB88-vdW": 0.0, "RPBE": -0.35}, {"member": "γ-TiAl(110)", "rev-vdW-DF2": 0.14, "r²SCAN+rVV10": 0.22, "optB88-vdW": 0.19, "RPBE": -0.09}], "agreement": {"margin": 0.05, "all methods but RPBE": {"on_each_member's_sign": {"agree": 1, "disagree": 0, "too_close_to_tell": 1}, "on_each_pair's_order": {"agree": 1, "disagree": 0}}, "all methods": {"on_each_member's_sign": {"agree": 0, "disagree": 1, "too_close_to_tell": 1}, "on_each_pair's_order": {"agree": 1, "disagree": 0}}, "r²SCAN+rVV10 against rev-vdW-DF2": {"on_each_member's_sign": {"agree": 1, "disagree": 0, "too_close_to_tell": 1}, "on_each_pair's_order": {"agree": 1, "disagree": 0}, "mean_difference": 0.055, "mean_absolute_difference_as_percent_of_the_mean_size": 61.1, "mean_absolute_difference_in_changes_between_members_as_percent_of_their_mean_size": 27.8}, "optB88-vdW against rev-vdW-DF2": {"on_each_member's_sign": {"agree": 1, "disagree": 0, "too_close_to_tell": 1}, "on_each_pair's_order": {"agree": 1, "disagree": 0}, "mean_difference": 0.045, "mean_absolute_difference_as_percent_of_the_mean_size": 50.0, "mean_absolute_difference_in_changes_between_members_as_percent_of_their_mean_size": 5.6}, "RPBE against rev-vdW-DF2": {"on_each_member's_sign": {"agree": 0, "disagree": 1, "too_close_to_tell": 1}, "on_each_pair's_order": {"agree": 1, "disagree": 0}, "mean_difference": -0.27, "mean_absolute_difference_as_percent_of_the_mean_size": 300.0, "mean_absolute_difference_in_changes_between_members_as_percent_of_their_mean_size": 44.4}}}, {"quantity": "the barrier, as the rise from the reactants to the highest of them, the top and the products, in eV", "methods_and_checks": ["Plane-wave PAW DFT. rev-vdW-DF2 made the structures and vibrations, from starts that learned potentials proposed, and r²SCAN+rVV10, optB88-vdW and RPBE are single points on those structures. optB88-vdW is close kin to rev-vdW-DF2, so their agreement shows little, and RPBE has no dispersion, so it binds large fragments too weakly. A star marks what is adsorbed. Each fragment is alone in its cell on a clean face, where a film that grows is crowded and rough. Energies are electronic, with no zero-point energy unless they say so. Against 15 barriers of small molecules on Ru, Rh, Ir and NiAl, derived from measurements (three are those of functionals that match molecular beams, one of them RPBE), the mean absolute error was 0.41 eV (46% of the mean size) in rev-vdW-DF2, 0.50 (55%) in r²SCAN+rVV10, 0.35 (39%) in optB88-vdW and 0.16 (18%) in RPBE. On average rev-vdW-DF2 put the 7 from the gas 0.56 eV (77%) too low, the 5 splittings on the surface 0.29 eV (31%) too low and the 3 recombinations 0.28 eV (22%) too high. In rev-vdW-DF2, 29 differences between them of over 0.2 eV (0.87 on average) were 58% off, and 86% had the right sign. So rev-vdW-DF2 missed our pass mark (0.2 eV and 25%, with differences under 50% off and 85% right in sign). RPBE met it. Trends between faces are barely tested. No measured case had a halogen, a precursor or a large ligand, or was on Mo or a silicide. In all 26 whole reactions that were checked against tabulated enthalpies (of metal halides, carbonyls and RuO₄), all four methods put the way from the gaseous precursor to the film too far uphill, by a mean 1.6 to 1.9 eV a molecule (47% to 57% of the mean size). Their spread doesn't show this error, and how it's shared among the steps is unknown."], "members": [{"member": "Al₃Ti(110)", "rev-vdW-DF2": 0.66, "r²SCAN+rVV10": 0.73, "optB88-vdW": 0.66, "RPBE": 0.56}, {"member": "γ-TiAl(110)", "rev-vdW-DF2": 0.67, "r²SCAN+rVV10": 0.77, "optB88-vdW": 0.67, "RPBE": 0.52}], "agreement": {"margin": 0.05, "all methods but RPBE": {"on_each_member's_sign": {"agree": 2, "disagree": 0}, "on_each_pair's_order": {"agree": 0, "disagree": 0, "too_close_to_tell": 1}}, "all methods": {"on_each_member's_sign": {"agree": 2, "disagree": 0}, "on_each_pair's_order": {"agree": 0, "disagree": 0, "too_close_to_tell": 1}}, "r²SCAN+rVV10 against rev-vdW-DF2": {"on_each_member's_sign": {"agree": 2, "disagree": 0}, "on_each_pair's_order": {"agree": 0, "disagree": 0, "too_close_to_tell": 1}, "mean_difference": 0.085, "mean_absolute_difference_as_percent_of_the_mean_size": 12.8, "mean_absolute_difference_in_changes_between_members_as_percent_of_their_mean_size": null}, "optB88-vdW against rev-vdW-DF2": {"on_each_member's_sign": {"agree": 2, "disagree": 0}, "on_each_pair's_order": {"agree": 0, "disagree": 0, "too_close_to_tell": 1}, "mean_difference": 0.0, "mean_absolute_difference_as_percent_of_the_mean_size": 0.0, "mean_absolute_difference_in_changes_between_members_as_percent_of_their_mean_size": null}, "RPBE against rev-vdW-DF2": {"on_each_member's_sign": {"agree": 2, "disagree": 0}, "on_each_pair's_order": {"agree": 0, "disagree": 0, "too_close_to_tell": 1}, "mean_difference": -0.125, "mean_absolute_difference_as_percent_of_the_mean_size": 18.8, "mean_absolute_difference_in_changes_between_members_as_percent_of_their_mean_size": null}}}]}